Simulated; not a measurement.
{"formula": "InPS4", "space_group": "C2/m", "property": "Bader charges", "method": {"name": "r²SCAN+rVV10, with Bader's analysis of the density", "program": "our DFT code", "known_error": "In our tests on over 100 crystals, our DFT code's and VASP's mean charges of an element differed by 0.01 e in the median, and by about 0.3 e at most, in perchlorates, where our DFT code's match a calculation with all the electrons."}, "notes": ["A Bader charge is not an oxidation state: in a salt it's usually smaller, and in an alloy it also counts how the atoms share the space.", "Our own script averages the atoms' charges, and gives any maximum of the density on a bond between two like atoms of a non-metal or metalloid to those atoms.", "The remaining notes are on the crystal's structure and ground state.", "The gap in r²SCAN+rVV10 is typically 20 to 30% too narrow, by our tests."], "caution": "The crystal's structure or ground state is in some doubt; see the notes after the results.", "structure": {"cell": {"a": 11.18, "b": 8.024, "c": 6.104, "beta": 93.38}, "sites": [["In", "4g", 0, 0.2462, 0], ["P", "4i", 0.2004, 0, 0.829], ["S", "4i", 0.1488, 0, 0.1489], ["S", "4i", 0.3855, 0, 0.7899], ["S", "8j", 0.1366, 0.2129, 0.6838]], "relaxed_in": "r²SCAN+rVV10", "starting_structure": "a calculated one from the Open Quantum Materials Database"}, "values": {"mean_charges_e": {"In": 1.44, "P": 1.51, "S": -0.74}, "mean_basin_volumes_Å3": {"In": 15.5, "P": 10.4, "S": 27.7}}, "ground_state": {"method": "r²SCAN+rVV10", "program": "our DFT code", "energy_above_hull_meV_per_atom": 13, "magnetic_order": "none"}, "notes_on_the_results": {"notes": ["The remaining notes are on the crystal's structure and ground state.", "Another structure of this formula, a measured one (COD 2106498) in space group I-4, lies 12 meV per atom below the crystal."]}, "run_times": {"this_property": ["Our DFT code, r²SCAN+rVV10 single point with Bader charges (12 atoms, 144 k-points): 9 s on 16 vCPUs (AMD EPYC)."]}}